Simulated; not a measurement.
{"formula": "Ca5Mg", "space_group": "Cmmm", "property": "optical response and colour of a metal", "method": {"name": "r²SCAN", "program": "dft", "known_error": "In our tests on 21 metals, its reflectance near 633 nm missed the measured one by 4 percentage points in the median, but by 19 to 28 in copper, TiN and AuAl₂, and in an earlier test by 38 in VN."}, "notes": ["The spectrum is that of independent particles, without local fields or spin–orbit coupling. The free electrons' damping isn't calculated, but taken as 0.1 eV. The transitions between bands are smeared by 0.1 eV, and their lifetimes, which would smooth peaks and dips, are left out.", "A reflectance is a flat surface's at normal incidence, and the colour is that of its mirror reflection in daylight. They and ε are means over polarisations. The film is free-standing and has that mean ε, and the sunlight is AM1.5G. The sphere is far smaller than the wavelength, and a value for a range is a mean over photon energy.", "The lowest plasmon is taken as the first energy at which ε₁ rises through zero with an ε₂ under 2, or under 5 if that zero is sharp. The strongest peak of energy loss can lie far higher."], "caution": "The crystal's structure or ground state is in some doubt; see the notes after the results.", "values": {"unscreened_plasma_energy_of_free_electrons_eV": 3.83, "least_unscreened_plasma_energy_over_polarisations_eV": 3.6, "polarisation_of_plasmon_and_onset": "along c", "lowest_plasmon_eV": 4.36, "interband_onset_eV": null, "width_of_clear_window_above_plasmon_eV": 0.0, "reflectance_percent": {"450 nm": 67, "550 nm": 76, "633 nm": 78, "650 nm": 78}, "permittivity_at_633_nm": {"ε1": -9.7, "ε2": 4.7}, "interband_ε2": {"0.5 eV": 71, "0.75 eV": 26, "1 eV": 18, "1.25 eV": 13, "1.5 eV": 9.7, "2 eV": 4.2, "3 eV": 1.7, "5 eV": 2.9}, "plasmonic_quality_−ε1/ε2_at_633_nm": 2.1, "colour_CIELAB": {"L*": 90, "a*": -2, "b*": 8, "C*": 8}, "sunlight_absorbed_by_an_opaque_piece_percent": 24, "daylight_through_a_10_nm_film_percent": 62, "width_of_hyperbolic_range_eV": 0.0, "absorption_of_a_small_sphere_in_water_um2_per_um3": {"400 to 700 nm": 75, "700 to 1350 nm": 5.2}, "mean_interband_ε2_from_800_to_2500_nm": 22}, "structure": {"cell": {"a": 5.343, "b": 15.988, "c": 5.455}, "sites": [["Ca", "2a", 0, 0, 0], ["Ca", "4i", 0, 0.3378, 0], ["Ca", "4j", 0, 0.1581, 0.5], ["Mg", "2c", 0.5, 0, 0.5]], "relaxed_in": "r²SCAN", "starting_structure": "a calculated one from the Materials Project"}, "ground_state": {"method": "r²SCAN", "program": "dft", "energy_above_hull_meV_per_atom": 35, "magnetic_order": "none", "kind_of_order_is_decided_in_this_method": false}, "notes_on_the_results": {"notes": ["The free electrons' plasma energy is 3.83 eV (3.9 along a, 3.6 along b and 4.0 along c). The plasmon is given for light polarised along c, where the crystal conducts best. With the transitions between bands, the lowest plasmon lies at 4.36 eV, where that polarisation's ε₁ rises through zero and ε₂, with the free electrons' part, is 2.0. By axis, the lowest plasmons are: 4.35 eV along a, 4.36 eV along b and 4.36 eV along c.", "Up to 8 eV, the mean ε₂ of the transitions between bands has local peaks of 2.8 at 3.4 eV and 3.0 at 4.9 eV. For light polarised along c, the ε₂ of the transitions between bands is already over 1 at 0.3 eV, the lowest energy that is looked at, so no onset is given. It is over 1 at the plasmon, so no clear window, in which it would stay under 1, opens there.", "Between 0.5 and 5 eV, a small sphere of it in water absorbs with its most prominent peak at 2.83 eV, where its cross-section for each volume is 153 μm² per μm³ and ε is −3.4 + 1.9i for the polarisation that absorbs most. The sphere's plasmon needs ε₁ near −3.5 and a small ε₂.", "From 4.71 eV to 4.83 eV, ε₁ is negative for one polarisation and positive for another. But to count as hyperbolic it has to be larger in size than ε₂ in both, and no such range is 0.05 eV wide. Within that stretch it comes nearest at 4.75 eV, where ε is −0.17 + 3.1i along a, 0.13 + 2.9i along b and 0.16 + 2.8i along c.", "The remaining notes are on the crystal's structure and ground state.", "The crystal's relaxation moved far from the starting structure.", "The crystal's relaxation began in space group Amm2 with 6 atoms in the primitive cell, and ended within 0.03 Å of the higher symmetry of space group Cmmm.", "A rougher run with a net moment of 1 μB held in the primitive cell lay 7.9 meV per atom lower, so a state with moments probably lies lower."]}, "run_times": {"this_property": ["r²SCAN single point with independent-particle optics (6 atoms, 240 k-points, 120-point k-mesh for the optics, 119 bands, k·p interpolation between the k-points): 80 s on 4 vCPUs (Intel Xeon)."]}}